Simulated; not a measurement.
{"material": "amorphous SiO₂/largely crystalline HfO₂ with an oxide layer of 50% Dy and 50% Ge", "family": "dipole layers between amorphous silica and largely crystalline hafnia", "design": {"dopant": "Ge", "codopant": "Dy", "share": 50}, "added_cations_1e14_per_cm2": {"Dy": 3.63, "Ge": 3.63}, "method": "Learned potentials made this structure. NEP89 quenched the two films, and PET-MAD relaxed them, and then, with every mass set to 25 u, melted the middle of the stack at 5000 K, held it at 3200 K for 4.5 ps, cooled it to 1400 K in 9 ps and then to 100 K, and relaxed it. r²SCAN in our DFT code at 500 eV (PAW, Γ point, dipole correction) then relaxed it for up to 12 steps, towards 0.12 eV/Å. Atoms tagged 0 stayed where the potentials put them, and those tagged 2 moved as one body. The undoped stacks' and crystalline oxides' values were calculated beforehand in our DFT code, with the same PAW files. A threshold shift is the vacuum step of a blank, which is the same stack with a layer of HfO₂, less this stack's. The learned potential is poor for open 4f shells, so it melted Y in place of Dy, and only the DFT relaxation tells the two apart. There Dy is trivalent, with its 4f electrons held in the core, so their levels are left out of the gap.", "check_against_measurements": "This method missed its check: for six elements, differences between mean shifts were 0.32 V off, where 0.25 was allowed and predicting no change gives 0.44. That supports a large change's direction, and not its size. The other quantities are unchecked. Measured with Dy alone, in other stacks: about −0.25 V from a 1 nm cap, of which an unknown share reached the interface (Van Elshocht et al., Journal of Vacuum Science and Technology B 27, 209, 2009). No measured shift was compared for Ge.", "limits": "There is no silicon channel, gate metal or fixed charge, and the layer was put at the interface by hand. The potentials have no explicit long-range electrostatics. PET-MAD's energies favour large dipoles more than r²SCAN's do, so it probably exaggerates differences between layers. The slab's free faces can set its gap. The melt's height is fixed by an assumed volume for each oxide, which the added thickness mostly repeats.", "note": "This is one small glass. Its step scatters from glass to glass by 0.6 to 1.2 V, depending on the layer, so only the mean of many is a prediction. A state's shares are as our DFT code divides it among the atoms, and another division would give other shares.", "caution": "Some of these results are doubtful; see the notes after them.", "zero_of_the_shifts": "The blank only adds HfO₂ to HfO₂, which should shift nothing, yet its vacuum step lies 0.26 ± 0.05 V from that of the stack with no layer, for an unknown cause. So the zero of these shifts is unsure by about that much, and those from the blank were mostly more negative than the measured ones. This layer's mean shift is negative from the blank and positive from the stack with no layer, so the calculation doesn't show which way it moves a threshold.", "threshold_shift_of_all_cells_V": {"mean": -0.188, "standard_error": 0.068, "cells": 127, "mean_from_the_stack_with_no_layer": 0.074}, "r2SCAN": {"vacuum_step_hafnia_less_silica_eV": -0.067, "slab_gap_eV": 4.209, "highest_filled_state_shares": {"O": 0.94, "Si": 0.0, "Hf": 0.05, "Dy": 0.01, "Ge": 0.0}, "lowest_empty_state_shares": {"O": 0.58, "Si": 0.06, "Hf": 0.23, "Dy": 0.03, "Ge": 0.1}, "threshold_shift_V": -0.387, "largest_force_left_eV_per_angstrom": 0.061, "dopants": {"Dy": {"effective_coordination_number": 5.65, "oxygen_bond_angstrom": 2.267, "share_of_its_oxygens_on_Si": 0.21, "share_of_its_oxygens_on_Hf": 0.68}, "Ge": {"effective_coordination_number": 3.96, "oxygen_bond_angstrom": 1.758, "share_of_its_oxygens_on_Si": 0.15, "share_of_its_oxygens_on_Hf": 0.46}}, "Si_O_Si_bridges": 45, "oxygens_on_one_Si": 6, "O_O_bonds": 0}, "structure_from_the_learned_potentials": {"cell_angstrom": [10.5, 10.5, 30.0], "elements": "O O Si Si Si O O O Si O O Si O O Si O Si O Si Si O O O O O Si O Si O O O O Si O Si Si O O Si O O O O Si O O O O O O Si O O Si O O O O O O Si O Si O Si Si O O O Si Si O O O O O O O Hf O O Hf O Hf O Hf Hf O Hf O Hf Hf O O Hf O O O Hf O O O O O O Hf O O Hf O O Hf O O Hf O Hf O Hf O Hf Hf Hf O Hf O Hf O O O Hf O O O O O O O O O Hf O O Hf Dy Ge O Dy O O O Ge Ge O Dy Ge O O O O Dy O O O O O", "tags": "1110001110011001101110100001111000000010001001111010111100111110101110002211112111212211122112112221222112211121111121111221221112121211221111121111111111111111111111", "positions_angstrom": [[5.786, 0.596, 11.511], [9.534, 0.857, 10.945], [10.008, 5.283, 10.668], [5.177, 0.056, 7.204], [10.236, 8.836, 7.59], [8.065, 0.122, 8.904], [2.255, 3.592, 12.81], [2.704, 10.088, 10.574], [7.339, 3.431, 10.741], [1.141, 4.42, 7.984], [4.697, 5.555, 6.024], [1.078, 2.914, 11.986], [8.56, 4.454, 10.362], [2.021, 5.082, 5.619], [1.091, 3.98, 6.418], [5.365, 6.422, 16.197], [5.047, 0.932, 12.923], [6.965, 6.523, 7.167], [9.122, 10.092, 10.016], [4.879, 4.954, 9.86], [0.772, 5.953, 9.764], [5.476, 10.496, 8.767], [7.997, 6.976, 9.481], [4.266, 1.364, 6.805], [8.49, 2.088, 7.175], [3.159, 6.142, 6.15], [2.283, 10.496, 5.834], [5.601, 1.139, 9.956], [0.234, 4.144, 11.487], [1.608, 1.957, 10.813], [4.875, 6.427, 10.522], [9.384, 10.019, 6.794], [2.674, 8.983, 6.348], [4.204, 9.258, 6.925], [2.622, 1.268, 6.818], [8.585, 3.684, 6.831], [8.774, 4.814, 8.011], [2.877, 6.382, 7.737], [2.64, 1.09, 9.924], [6.706, 0.15, 6.598], [2.934, 7.616, 5.466], [1.292, 8.655, 7.179], [8.429, 0.503, 13.46], [8.154, 0.487, 7.325], [1.854, 2.555, 6.239], [8.526, 9.05, 11.072], [3.248, 4.707, 9.677], [7.932, 2.669, 12.054], [5.899, 4.204, 10.917], [9.471, 7.399, 7.398], [3.297, 3.048, 13.914], [7.084, 4.106, 6.24], [6.931, 7.337, 11.862], [8.994, 1.47, 12.372], [6.792, 2.236, 9.717], [4.432, 8.47, 11.831], [10.009, 3.853, 5.985], [5.543, 4.683, 8.387], [3.61, 0.071, 12.992], [9.487, 6.563, 11.528], [8.255, 7.475, 10.998], [2.422, 1.888, 14.751], [3.124, 9.379, 11.971], [2.164, 1.002, 8.377], [5.338, 7.133, 11.906], [2.068, 5.464, 8.8], [10.494, 2.106, 13.008], [4.103, 1.804, 9.98], [4.562, 2.465, 13.057], [8.352, 6.4, 8.03], [6.032, 5.204, 6.914], [10.206, 9.215, 9.171], [9.396, 3.325, 22.89], [1.89, 10.185, 22.271], [10.053, 1.624, 20.778], [4.293, 3.957, 17.526], [1.584, 9.64, 15.358], [1.864, 8.619, 12.672], [3.332, 8.586, 22.719], [10.065, 5.005, 20.89], [7.805, 0.371, 20.633], [0.534, 10.177, 17.062], [9.974, 8.669, 24.534], [5.967, 3.721, 21.59], [1.92, 1.59, 24.196], [3.101, 1.549, 22.533], [0.065, 2.28, 15.278], [5.005, 5.745, 21.699], [8.46, 1.363, 19.082], [4.149, 3.367, 22.686], [8.707, 1.406, 22.685], [0.71, 10.434, 20.576], [0.917, 4.087, 15.953], [6.831, 4.741, 23.43], [6.011, 10.424, 21.53], [1.107, 1.637, 16.921], [9.786, 7.019, 22.649], [7.233, 7.732, 24.461], [5.958, 6.605, 23.509], [2.063, 1.645, 20.715], [9.901, 10.16, 22.394], [1.525, 3.541, 22.396], [2.001, 8.637, 24.35], [6.768, 2.076, 22.341], [3.646, 4.023, 15.096], [0.647, 6.912, 24.109], [1.744, 6.801, 22.411], [4.722, 3.715, 20.009], [8.276, 4.598, 19.05], [2.282, 5.204, 20.627], [1.913, 5.016, 24.419], [2.719, 3.041, 16.701], [4.107, 8.926, 17.116], [9.697, 3.19, 18.876], [9.382, 8.039, 18.682], [3.467, 7.936, 14.847], [8.74, 5.229, 22.651], [7.476, 4.93, 20.896], [0.877, 3.296, 20.24], [3.876, 1.329, 17.12], [0.729, 6.624, 20.705], [3.044, 5.162, 22.71], [0.532, 3.374, 24.09], [9.179, 5.479, 17.046], [8.403, 8.528, 23.056], [9.916, 1.408, 24.378], [6.106, 7.14, 20.391], [7.216, 2.867, 19.7], [10.276, 8.206, 16.928], [7.4, 10.322, 23.054], [3.634, 5.041, 19.026], [9.937, 5.199, 24.431], [9.599, 10.145, 18.631], [5.417, 8.377, 22.272], [7.486, 7.047, 22.03], [4.723, 6.704, 19.032], [3.962, 6.752, 23.771], [4.328, 0.01, 22.958], [7.197, 0.975, 17.563], [1.676, 10.063, 18.803], [0.622, 6.009, 16.635], [7.83, 6.846, 19.145], [4.773, 0.878, 20.237], [0.708, 10.258, 23.984], [7.573, 10.447, 15.346], [3.914, 7.294, 16.487], [1.935, 3.749, 18.577], [5.489, 2.321, 18.361], [5.969, 9.042, 19.927], [7.457, 5.496, 14.71], [2.926, 8.39, 20.773], [8.027, 4.549, 16.043], [6.292, 6.819, 14.745], [9.652, 0.552, 15.865], [3.87, 9.582, 19.187], [1.778, 8.169, 14.373], [10.356, 8.439, 20.417], [7.081, 4.098, 17.457], [0.316, 6.508, 18.732], [5.202, 6.462, 13.372], [3.711, 10.457, 15.47], [8.806, 3.15, 15.364], [5.648, 0.504, 14.36], [0.832, 6.818, 14.815], [2.627, 6.336, 17.224], [6.967, 8.392, 14.995]]}, "structure_after_r2SCAN": {"cell_angstrom": [10.5, 10.5, 30.0], "elements": "O O Si Si Si O O O Si O O Si O O Si O Si O Si Si O O O O O Si O Si O O O O Si O Si Si O O Si O O O O Si O O O O O O Si O O Si O O O O O O Si O Si O Si Si O O O Si Si O O O O O O O Hf O O Hf O Hf O Hf Hf O Hf O Hf Hf O O Hf O O O Hf O O O O O O Hf O O Hf O O Hf O O Hf O Hf O Hf O Hf Hf Hf O Hf O Hf O O O Hf O O O O O O O O O Hf O O Hf Dy Ge O Dy O O O Ge Ge O Dy Ge O O O O Dy O O O O O", "tags": "1110001110011001101110100001111000000010001001111010111100111110101110002211112111212211122112112221222112211121111121111221221112121211221111121111111111111111111111", "positions_angstrom": [[5.836, 0.542, 11.48], [9.53, 0.854, 10.922], [10.036, 5.262, 10.668], [5.177, 0.056, 7.204], [10.236, 8.836, 7.59], [8.065, 0.122, 8.904], [2.301, 3.503, 12.782], [2.763, 10.021, 10.522], [7.35, 3.424, 10.744], [1.141, 4.42, 7.984], [4.697, 5.555, 6.024], [1.109, 2.862, 11.957], [8.578, 4.442, 10.369], [2.021, 5.082, 5.619], [1.091, 3.98, 6.418], [5.473, 6.272, 16.139], [5.091, 0.839, 12.901], [6.965, 6.523, 7.167], [9.118, 10.083, 10.015], [4.88, 4.935, 9.857], [0.774, 5.965, 9.747], [5.476, 10.496, 8.767], [8.024, 6.958, 9.487], [4.266, 1.364, 6.805], [8.49, 2.088, 7.175], [3.159, 6.142, 6.15], [2.283, 10.496, 5.834], [5.62, 1.129, 9.959], [0.303, 4.099, 11.413], [1.617, 1.875, 10.802], [4.903, 6.417, 10.481], [9.384, 10.019, 6.794], [2.674, 8.983, 6.348], [4.204, 9.258, 6.925], [2.622, 1.268, 6.818], [8.585, 3.684, 6.831], [8.774, 4.814, 8.011], [2.877, 6.382, 7.737], [2.67, 1.039, 9.92], [6.706, 0.15, 6.598], [2.934, 7.616, 5.466], [1.292, 8.655, 7.179], [8.459, 0.468, 13.427], [8.154, 0.487, 7.325], [1.854, 2.555, 6.239], [8.534, 9.029, 11.064], [3.247, 4.698, 9.668], [7.941, 2.654, 12.049], [5.902, 4.186, 10.911], [9.471, 7.399, 7.398], [3.344, 2.936, 13.875], [7.084, 4.106, 6.24], [6.981, 7.262, 11.864], [9.007, 1.457, 12.358], [6.801, 2.236, 9.709], [4.542, 8.45, 11.796], [10.009, 3.853, 5.985], [5.543, 4.683, 8.387], [3.645, -0.004, 12.942], [9.529, 6.541, 11.535], [8.296, 7.448, 11.005], [2.504, 1.733, 14.685], [3.193, 9.301, 11.918], [2.164, 1.002, 8.377], [5.387, 7.077, 11.882], [2.068, 5.464, 8.8], [10.512, 2.076, 12.965], [4.118, 1.785, 9.987], [4.624, 2.377, 13.026], [8.352, 6.4, 8.03], [6.032, 5.204, 6.914], [10.206, 9.215, 9.171], [9.588, 3.086, 22.778], [2.083, 9.946, 22.159], [10.221, 1.381, 20.64], [4.408, 3.74, 17.415], [1.655, 9.461, 15.233], [1.98, 8.459, 12.595], [3.525, 8.347, 22.608], [10.277, 4.743, 20.82], [7.996, 0.127, 20.525], [0.605, 9.945, 16.959], [10.167, 8.43, 24.423], [6.165, 3.477, 21.492], [2.113, 1.352, 24.084], [3.294, 1.31, 22.421], [0.135, 2.096, 15.236], [5.202, 5.525, 21.594], [8.604, 1.131, 18.967], [4.342, 3.128, 22.574], [8.9, 1.167, 22.573], [0.87, 10.189, 20.506], [0.986, 3.868, 15.92], [7.024, 4.502, 23.318], [6.193, 10.225, 21.44], [1.206, 1.393, 16.842], [9.979, 6.78, 22.537], [7.426, 7.493, 24.349], [6.15, 6.366, 23.398], [2.233, 1.389, 20.602], [10.094, 9.921, 22.283], [1.718, 3.302, 22.284], [2.194, 8.398, 24.238], [6.973, 1.834, 22.239], [3.668, 3.903, 15.065], [0.84, 6.673, 23.998], [1.937, 6.562, 22.299], [4.941, 3.561, 19.886], [8.431, 4.376, 18.953], [2.463, 4.996, 20.516], [2.106, 4.777, 24.307], [2.803, 2.824, 16.657], [4.213, 8.776, 17.09], [9.846, 2.972, 18.766], [9.509, 7.775, 18.572], [3.58, 7.812, 14.834], [8.933, 4.99, 22.539], [7.727, 4.627, 20.827], [1.03, 3.05, 20.156], [3.967, 1.097, 17.12], [0.887, 6.375, 20.604], [3.237, 4.923, 22.599], [0.725, 3.135, 23.978], [9.263, 5.317, 16.92], [8.596, 8.29, 22.944], [10.109, 1.17, 24.266], [6.2, 6.994, 20.293], [7.381, 2.623, 19.582], [10.456, 7.929, 16.826], [7.593, 10.083, 22.942], [3.802, 4.835, 18.925], [10.13, 4.96, 24.319], [9.633, 9.856, 18.448], [5.61, 8.138, 22.161], [7.666, 6.823, 21.892], [4.911, 6.465, 18.89], [4.155, 6.513, 23.659], [4.521, -0.229, 22.846], [7.313, 0.786, 17.442], [1.744, 9.844, 18.696], [0.739, 5.817, 16.545], [7.954, 6.619, 19.087], [4.949, 0.793, 20.237], [0.901, 10.02, 23.872], [7.636, 10.295, 15.31], [4.028, 7.142, 16.48], [2.081, 3.513, 18.506], [5.651, 2.168, 18.244], [6.037, 8.893, 19.808], [7.507, 5.325, 14.609], [3.175, 8.239, 20.648], [8.1, 4.383, 15.942], [6.358, 6.666, 14.67], [9.726, 0.352, 15.788], [3.972, 9.599, 19.101], [1.902, 7.973, 14.293], [10.516, 8.194, 20.285], [7.189, 3.9, 17.371], [0.4, 6.21, 18.644], [5.233, 6.341, 13.309], [3.782, 10.267, 15.431], [8.874, 2.974, 15.28], [5.694, 0.373, 14.322], [0.992, 6.588, 14.701], [2.727, 6.165, 17.168], [7.044, 8.236, 14.898]]}, "notes_on_the_results": {"known_limit": "Where our DFT code holds a lanthanide's 4f shell in the core, it uses pslibrary's PAW files with an added f projector. That projector was set by agreement with VASP, so a repeat in VASP isn't wholly independent. "}, "run_times": ["melt and quench of 2 cells with the learned potential PET-MAD, 64 runs (166 atoms): 1,964 to 5,375 s each on 4 vCPUs (AMD EPYC, Intel Xeon).", "r²SCAN relaxation in our DFT code, 128 runs (166 atoms): 105 to 1,311 s each on 16 vCPUs (AMD EPYC, Intel Xeon).", "HSE06 single point in our DFT code, 4 runs (166 atoms): 472 to 553 s each on 16 vCPUs (AMD EPYC)."]}